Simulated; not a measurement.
{"formula": "C36H38", "space_group": "P-1", "property": "Bader charges", "method": {"name": "r²SCAN+rVV10, with Bader's analysis of the density", "program": "our DFT code", "known_error": "In our tests on over 100 crystals, our DFT code's and VASP's mean charges of an element differed by 0.01 e in the median, and by about 0.3 e at most, in perchlorates, where our DFT code's match a calculation with all the electrons."}, "notes": ["Sites are numbered by element in the order of the structure's list, and are given only where an element's atoms differ by 0.05 e or more.", "A Bader charge is not an oxidation state: in a salt it's usually smaller, and in an alloy it also counts how the atoms share the space.", "Our own script averages the atoms' charges, and gives any maximum of the density on a bond between two like atoms of a non-metal or metalloid to those atoms.", "The remaining notes are on the crystal's structure and ground state.", "In a crystal of molecules, the gap in r²SCAN+rVV10 was typically 35 to 45% narrower than by G₀W₀ in our tests."], "values": {"mean_charges_e": {"C": -0.01, "H": 0.01}, "charges_of_unlike_sites_e": {"C1": -0.02, "C2": -0.01, "C3": -0.04, "C4": 0.01, "C5": 0.08, "C6": 0.01, "C7": -0.03, "C8": 0.04, "C9": -0.21, "C10": -0.03, "C11": 0.0, "C12": -0.21, "C13": 0.05, "C14": 0.15, "C15": 0.04, "C16": 0.0, "C17": 0.0, "C18": 0.0, "H1": 0.0, "H2": 0.01, "H3": 0.06, "H4": -0.01, "H5": 0.01, "H6": 0.04, "H7": -0.01, "H8": 0.0, "H9": 0.0, "H10": 0.05, "H11": 0.0, "H12": 0.0, "H13": -0.01, "H14": 0.01, "H15": -0.02, "H16": 0.01, "H17": 0.06, "H18": -0.01, "H19": -0.01}, "mean_basin_volumes_Å3": {"C": 9.4, "H": 6.8}}, "structure": {"cell": {"a": 6.248, "b": 9.406, "c": 11.374, "alpha": 103.04, "beta": 93.41, "gamma": 106.09}, "sites": [["C", "2i", 0.0212, 0.4089, 0.2226], ["C", "2i", 0.041, 0.4683, 0.4434], ["C", "2i", 0.0545, 0.5307, 0.6713], ["C", "2i", 0.1786, 0.9962, 0.6403], ["C", "2i", 0.1981, 0.3439, 0.2256], ["C", "2i", 0.2045, 0.2258, 0.8087], ["C", "2i", 0.2178, 0.4036, 0.4452], ["C", "2i", 0.2336, 0.1706, 0.675], ["C", "2i", 0.2729, 0.2833, 0.1156], ["C", "2i", 0.2949, 0.3428, 0.3397], ["C", "2i", 0.3048, 0.0027, 0.8554], ["C", "2i", 0.3241, 0.2337, 0.0169], ["C", "2i", 0.3359, 0.9487, 0.7218], ["C", "2i", 0.3629, 0.1792, 0.8924], ["C", "2i", 0.3646, 0.8046, 0.2614], ["C", "2i", 0.3919, 0.749, 0.1273], ["C", "2i", 0.4196, 0.979, 0.2948], ["C", "2i", 0.4772, 0.2431, 0.6577], ["H", "2i", 0.0036, 0.9429, 0.6504], ["H", "2i", 0.0322, 0.1757, 0.8244], ["H", "2i", 0.0569, 0.5892, 0.8646], ["H", "2i", 0.1188, 0.2045, 0.6179], ["H", "2i", 0.1313, 0.9526, 0.8701], ["H", "2i", 0.1923, 0.483, 0.6792], ["H", "2i", 0.1981, 0.9557, 0.5444], ["H", "2i", 0.1918, 0.7521, 0.2751], ["H", "2i", 0.2408, 0.3504, 0.8352], ["H", "2i", 0.2999, 0.4006, 0.5306], ["H", "2i", 0.2951, 0.824, 0.6979], ["H", "2i", 0.2779, 0.7817, 0.0688], ["H", "2i", 0.3072, 0.0138, 0.2369], ["H", "2i", 0.3513, 0.6241, 0.1006], ["H", "2i", 0.3924, 0.0199, 0.3892], ["H", "2i", 0.4136, 0.9656, 0.9131], ["H", "2i", 0.4324, 0.2941, 0.3448], ["H", "2i", 0.5023, 0.2075, 0.5622], ["H", "2i", 0.4808, 0.632, 0.3181]], "relaxed_in": "r²SCAN+rVV10", "starting_structure": "a measured one from the Crystallography Open Database"}, "ground_state": {"method": "r²SCAN+rVV10", "program": "our DFT code", "energy_above_hull_meV_per_atom": 142, "magnetic_order": "none"}, "notes_on_the_results": {"notes": ["The basins leave out 3% of the cell, where the density is under 0.001 electrons per bohr³.", "The remaining notes are on the crystal's structure and ground state.", "Its volume ends 5% smaller than in the measured structure from which it began. The calculation leaves out thermal and zero-point expansion."]}, "run_times": {"this_property": ["Our DFT code, r²SCAN+rVV10 single point with Bader charges (74 atoms, 72 k-points): 51 s on 16 vCPUs (Intel Xeon)."]}}